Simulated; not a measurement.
{"material": "amorphous Sc₀.₅Si₀.₅O₁.₀₇N₀.₄₆ on AlGaAs₂", "family": "amorphous insulators on silicon, germanium and other cubic channels", "design": {"channel": "AlGaAs2", "host": "Sc", "guest": "Si", "share": 0.5, "nitrogen": 0.3}, "what": "one periodic stack of amorphous Sc₀.₅Si₀.₅O₁.₀₇N₀.₄₆ and AlGaAs₂(001), with two interfaces", "formula": "Al24Ga24Sc29As40N29O70Si29", "method": "A stack is periodic, with two abrupt interfaces on AlGaAs₂(001), and has no native oxide, interlayer, hydrogen or fixed charge. Both of the channel's faces end in Al and Ga. The insulator has just enough extra anions to take the electrons of the faces' cut bonds. The channel is an unstrained, ordered cell of eight atoms, and not a random alloy. The insulator was melted and quenched between the faces by the learned potential PET-MAD, with every mass set to 25 u, under restraints that keep the channel whole, its back bonds free of anions, the anions apart and the film unpolarised. Then r²SCAN relaxed it for up to about eight steps at one k-point, with the channel's inner planes held, and lined up the two sides by the potentials at their atoms. The insulator's edges are medians over 6 cells of the glass alone, which PET-MAD quenched and r²SCAN relaxed. They are from PBE0 with 1/ε∞ of exact exchange, in one snapshot of PET-MAD's zero-point and 300 K vibrations. The channel's edges are HSE06's at r²SCAN's lattice, with the valence edge raised as spin–orbit coupling raises r²SCAN's. The code is our DFT code, but for the channel's lattice and spin–orbit shift and the glass's ε∞, which are VASP's.", "check_against_measurements": {"summary": "This method failed its check, against internal photoemission from one group on 12 channels and photoemission from seven groups on silicon. Between channels, a change in the insulator's conduction edge over the channel's valence edge was 0.68 eV off (root mean square), where 0.5 was allowed and predicting no change gives 0.70. A change of insulator was 0.69 eV off for electrons, against 0.64, and 0.87 for holes, against 0.92. Without silica, both were about twice as far off as predicting no change. Against internal photoemission, the conduction edges of insulators other than silica lay 0.5 eV too low on silicon, on average, and 0.5 eV too high on germanium. Barriers for holes were 0.7 eV too high on average, and Al₂O₃'s and HfO₂'s on silicon 0.9 to 2.3 eV too high. Nine of the alloy channels weren't compared, SiGe among them. The channel's gap, which the barrier for electrons subtracts, is unchecked, as are the density, the permittivity and the bonds.", "properties": {}}, "caveats": ["The potential feels no long-range field, and it sets where the ions near the interface end up, and so the interface's dipole. Melting eight pairs again in r²SCAN moved their mean barriers by up to 0.7 eV, and the standard errors leave that out.", "A stack has a gap if r²SCAN gives it over 0.3 eV at its one k-point. The others are averaged in, and the mean is unsound if they are the majority.", "By our own rule, a cell is partly crystallised if its cations' strongest Bragg peak is over half a perfect crystal's. Glassy ones have 0.15 to 0.4 of it, and some lie between.", "The hybrid's gaps of these glasses can miss those of real films by about 2 eV either way. Silica's is 9.9 eV against a measured 8.9 (Afanas'ev and Stesmans, 2000)."], "this_stack": {"electron_barrier_ev": 1.911, "hole_barrier_ev": 1.973, "r2scan_gap_at_one_k_point_ev": 1.484}, "mean_of_all_stacks": {"electron_barrier_ev": 1.538, "hole_barrier_ev": 2.348, "percent_with_a_gap": 100.0}, "partly_crystallised": false, "strongest_bragg_peak_of_the_cations": 0.139, "mean_atom_of_the_channel_faces": {"bonds_to_insulator_anions": 1.812, "bonds_to_insulator_cations": 0.062, "bonds_along_the_face": 0.0, "share_with_under_four_bonds": 0.188}, "largest_force_left_ev_angstrom": 0.042, "quench_ps": 13.8, "structure_from_learned_potential": {"lattice_angstrom": [[11.347, 0.0, 0.0], [0.0, 11.347, 0.0], [0.0, 0.0, 31.811]], "sites_fractional": [["Al", 0.0203, 0.0627, 0.4636], ["Ga", 0.244, 0.2324, 0.445], ["Al", 0.9469, 0.4447, 0.4467], ["Ga", 0.2527, 0.7583, 0.4187], ["Al", 0.5118, 0.0347, 0.454], ["Ga", 0.7344, 0.2239, 0.4357], ["Al", 0.5464, 0.5091, 0.4487], ["Ga", 0.7613, 0.7546, 0.4457], ["As", 0.1168, 0.3684, 0.4043], ["As", 0.3838, 0.1281, 0.3998], ["As", 0.1051, 0.8921, 0.4049], ["As", 0.3884, 0.6099, 0.4032], ["As", 0.6206, 0.3721, 0.397], ["As", 0.8929, 0.1205, 0.3994], ["As", 0.622, 0.8813, 0.4065], ["As", 0.878, 0.6163, 0.4023], ["Al", 0.0019, 0.251, 0.3552], ["Ga", 0.2533, 0.0041, 0.3577], ["Al", 0.9975, 0.7468, 0.3576], ["Ga", 0.2427, 0.4912, 0.3581], ["Al", 0.4959, 0.2488, 0.354], ["Ga", 0.7515, 0.9968, 0.3591], ["Al", 0.5087, 0.7549, 0.3579], ["Ga", 0.7519, 0.5019, 0.3557], ["As", 0.1246, 0.125, 0.3121], ["As", 0.3754, 0.375, 0.3121], ["As", 0.1246, 0.625, 0.3121], ["As", 0.3754, 0.875, 0.3121], ["As", 0.6246, 0.125, 0.3121], ["As", 0.8754, 0.375, 0.3121], ["As", 0.6246, 0.625, 0.3121], ["As", 0.8754, 0.875, 0.3121], ["Al", 0.0, 0.0, 0.2675], ["Ga", 0.25, 0.25, 0.2675], ["Al", 0.0, 0.5, 0.2675], ["Ga", 0.25, 0.75, 0.2675], ["Al", 0.5, 0.0, 0.2675], ["Ga", 0.75, 0.25, 0.2675], ["Al", 0.5, 0.5, 0.2675], ["Ga", 0.75, 0.75, 0.2675], ["As", 0.1246, 0.375, 0.2229], ["As", 0.3754, 0.125, 0.2229], ["As", 0.1246, 0.875, 0.2229], ["As", 0.3754, 0.625, 0.2229], ["As", 0.6246, 0.375, 0.2229], ["As", 0.8754, 0.125, 0.2229], ["As", 0.6246, 0.875, 0.2229], ["As", 0.8754, 0.625, 0.2229], ["Al", 0.0, 0.25, 0.1784], ["Ga", 0.25, 0.0, 0.1784], ["Al", 0.0, 0.75, 0.1784], ["Ga", 0.25, 0.5, 0.1784], ["Al", 0.5, 0.25, 0.1784], ["Ga", 0.75, 0.0, 0.1784], ["Al", 0.5, 0.75, 0.1784], ["Ga", 0.75, 0.5, 0.1784], ["As", 0.1246, 0.125, 0.1338], ["As", 0.3754, 0.375, 0.1338], ["As", 0.1246, 0.625, 0.1338], ["As", 0.3754, 0.875, 0.1338], ["As", 0.6246, 0.125, 0.1338], ["As", 0.8754, 0.375, 0.1338], ["As", 0.6246, 0.625, 0.1338], ["As", 0.8754, 0.875, 0.1338], ["Al", 0.9968, 0.005, 0.0899], ["Ga", 0.2501, 0.2574, 0.0879], ["Al", 0.0014, 0.4943, 0.0886], ["Ga", 0.2597, 0.7432, 0.0889], ["Al", 0.5005, 0.0025, 0.0889], ["Ga", 0.7489, 0.2562, 0.0847], ["Al", 0.4948, 0.5029, 0.0856], ["Ga", 0.7522, 0.7461, 0.0898], ["As", 0.1265, 0.3806, 0.0408], ["As", 0.3852, 0.1369, 0.0424], ["As", 0.1269, 0.872, 0.0499], ["As", 0.3711, 0.626, 0.0369], ["As", 0.6229, 0.389, 0.0379], ["As", 0.8845, 0.1299, 0.0396], ["As", 0.6242, 0.871, 0.0475], ["As", 0.8781, 0.6207, 0.0452], ["Al", 0.0463, 0.2228, 0.995], ["Ga", 0.2271, 0.0241, 0.0137], ["Al", 0.0027, 0.7521, 0.0045], ["Ga", 0.205, 0.5437, 0.9899], ["Al", 0.5117, 0.2568, 0.9903], ["Ga", 0.7802, 0.9631, 0.0078], ["Al", 0.5149, 0.7484, 0.9958], ["Ga", 0.735, 0.5381, 0.9941], ["Si", 0.8197, 0.4385, 0.7303], ["O", 0.4367, 0.3282, 0.71], ["O", 0.0869, 0.5465, 0.5662], ["Si", 0.7492, 0.0754, 0.5092], ["N", 0.6517, 0.1071, 0.4694], ["O", 0.2318, 0.3677, 0.6486], ["O", 0.0463, 0.682, 0.6559], ["Sc", 0.213, 0.698, 0.6774], ["Si", 0.1021, 0.3522, 0.6693], ["O", 0.2063, 0.2319, 0.901], ["N", 0.3758, 0.4094, 0.5646], ["Si", 0.2759, 0.0482, 0.5104], ["O", 0.5449, 0.2987, 0.7799], ["Si", 0.9521, 0.5712, 0.6668], ["O", 0.7515, 0.9361, 0.853], ["Sc", 0.7743, 0.7689, 0.8387], ["O", 0.5683, 0.7511, 0.6285], ["Si", 0.6807, 0.7191, 0.9262], ["Sc", 0.4794, 0.895, 0.6476], ["O", 0.7777, 0.5625, 0.5304], ["Si", 0.1375, 0.7519, 0.9229], ["Sc", 0.1248, 0.0606, 0.9049], ["O", 0.4896, 0.5272, 0.9286], ["Sc", 0.0489, 0.0617, 0.6937], ["Si", 0.4396, 0.0859, 0.5833], ["Si", 0.3149, 0.3031, 0.5342], ["O", 0.7441, 0.4895, 0.7747], ["Si", 0.0372, 0.0537, 0.7861], ["O", 0.1272, 0.0465, 0.8261], ["O", 0.5762, 0.4695, 0.5016], ["N", 0.4651, 0.9889, 0.7068], ["N", 0.6485, 0.6733, 0.9735], ["O", 0.5244, 0.0416, 0.9151], ["Sc", 0.7222, 0.7249, 0.6593], ["O", 0.7816, 0.1999, 0.613], ["O", 0.6321, 0.7902, 0.8012], ["Si", 0.2477, 0.9678, 0.6485], ["N", 0.2262, 0.0437, 0.6934], ["Si", 0.7416, 0.4778, 0.8266], ["O", 0.7364, 0.9748, 0.9484], ["O", 0.2972, 0.9428, 0.7682], ["Sc", 0.9552, 0.8388, 0.6333], ["Si", 0.9755, 0.815, 0.741], ["O", 0.7201, 0.1754, 0.9058], ["O", 0.0715, 0.1692, 0.7544], ["O", 0.2078, 0.9464, 0.5386], ["O", 0.1347, 0.1033, 0.975], ["Si", 0.0926, 0.955, 0.5707], ["Si", 0.3468, 0.4844, 0.8135], ["O", 0.6715, 0.3795, 0.575], ["Si", 0.4169, 0.2833, 0.7575], ["O", 0.6208, 0.1516, 0.9806], ["Sc", 0.6092, 0.9608, 0.8137], ["N", 0.0259, 0.9529, 0.7475], ["Si", 0.981, 0.3913, 0.8448], ["O", 0.1689, 0.3404, 0.5436], ["O", 0.1072, 0.3677, 0.7203], ["O", 0.2987, 0.595, 0.6355], ["Si", 0.7618, 0.8367, 0.738], ["O", 0.5747, 0.7428, 0.8928], ["O", 0.0332, 0.3077, 0.9497], ["Si", 0.8701, 0.9012, 0.5258], ["Si", 0.6461, 0.0851, 0.937], ["N", 0.8724, 0.2996, 0.7414], ["Si", 0.674, 0.2371, 0.5807], ["O", 0.0801, 0.7186, 0.7424], ["Sc", 0.9401, 0.6566, 0.5312], ["N", 0.9832, 0.4883, 0.4993], ["Si", 0.6474, 0.5923, 0.5127], ["Sc", 0.8324, 0.1033, 0.8573], ["Sc", 0.6059, 0.6387, 0.7743], ["N", 0.0949, 0.6663, 0.9663], ["O", 0.4631, 0.5648, 0.801], ["O", 0.9496, 0.3429, 0.5632], ["O", 0.8057, 0.4774, 0.9431], ["O", 0.4535, 0.9346, 0.838], ["N", 0.1241, 0.9287, 0.6231], ["O", 0.9147, 0.0257, 0.6436], ["O", 0.4418, 0.8402, 0.9616], ["N", 0.0738, 0.4397, 0.8832], ["O", 0.6494, 0.9507, 0.6655], ["Sc", 0.39, 0.1661, 0.9026], ["O", 0.2929, 0.0116, 0.8912], ["Sc", 0.6251, 0.8229, 0.5724], ["O", 0.5753, 0.661, 0.5483], ["N", 0.928, 0.5363, 0.718], ["O", 0.2264, 0.5637, 0.811], ["O", 0.4598, 0.2012, 0.8467], ["O", 0.9013, 0.8597, 0.9859], ["O", 0.745, 0.2068, 0.5348], ["Sc", 0.1094, 0.5449, 0.7561], ["O", 0.6771, 0.6048, 0.8347], ["O", 0.6736, 0.1494, 0.8171], ["O", 0.361, 0.1505, 0.761], ["Sc", 0.9333, 0.5768, 0.909], ["N", 0.244, 0.4573, 0.9384], ["O", 0.9493, 0.0442, 0.8977], ["O", 0.9032, 0.0899, 0.8001], ["O", 0.3529, 0.0398, 0.6229], ["N", 0.8419, 0.7757, 0.4967], ["O", 0.0235, 0.4538, 0.6466], ["O", 0.255, 0.5678, 0.717], ["O", 0.4997, 0.9481, 0.5796], ["Si", 0.337, 0.0267, 0.7295], ["O", 0.0873, 0.8849, 0.9264], ["Sc", 0.753, 0.018, 0.6211], ["O", 0.8297, 0.3443, 0.4626], ["N", 0.3439, 0.1507, 0.5455], ["Si", 0.3882, 0.4277, 0.9221], ["Sc", 0.8118, 0.3853, 0.5251], ["Si", 0.5797, 0.2583, 0.8278], ["Sc", 0.8947, 0.8961, 0.9245], ["Sc", 0.421, 0.8775, 0.9036], ["N", 0.6497, 0.378, 0.8508], ["O", 0.3292, 0.3729, 0.7822], ["Sc", 0.313, 0.0287, 0.8197], ["N", 0.6525, 0.1672, 0.7062], ["O", 0.3914, 0.9908, 0.4856], ["N", 0.5554, 0.1694, 0.5983], ["N", 0.3679, 0.4614, 0.8663], ["O", 0.7096, 0.4325, 0.698], ["Si", 0.1408, 0.3514, 0.9193], ["O", 0.6677, 0.7302, 0.7233], ["Sc", 0.525, 0.565, 0.87], ["O", 0.8592, 0.7916, 0.7771], ["N", 0.9825, 0.8515, 0.5593], ["N", 0.4385, 0.2982, 0.9416], ["O", 0.3131, 0.8397, 0.6603], ["Sc", 0.5232, 0.4834, 0.5842], ["N", 0.8914, 0.027, 0.4947], ["N", 0.7371, 0.9649, 0.5471], ["O", 0.0611, 0.6866, 0.8843], ["N", 0.8149, 0.7304, 0.9045], ["N", 0.872, 0.8203, 0.6995], ["Sc", 0.5987, 0.3165, 0.6764], ["O", 0.839, 0.6083, 0.6386], ["O", 0.2709, 0.7343, 0.9041], ["Sc", 0.2332, 0.4807, 0.5957], ["O", 0.6386, 0.6402, 0.4635], ["Sc", 0.763, 0.1554, 0.7569], ["O", 0.7801, 0.8329, 0.6121], ["Sc", 0.779, 0.3455, 0.901], ["Si", 0.0156, 0.3045, 0.7563], ["Si", 0.6083, 0.0264, 0.7086], ["O", 0.5081, 0.4532, 0.6446], ["Sc", 0.3575, 0.4673, 0.6781], ["O", 0.048, 0.2243, 0.6585], ["Sc", 0.9603, 0.1925, 0.6041], ["N", 0.04, 0.394, 0.7968], ["Si", 0.0522, 0.4256, 0.5403], ["N", 0.8666, 0.4903, 0.8541], ["N", 0.6963, 0.9686, 0.7492], ["Sc", 0.205, 0.5693, 0.8754], ["N", 0.1706, 0.109, 0.4767], ["O", 0.9073, 0.2725, 0.8618], ["O", 0.3306, 0.3187, 0.4836], ["O", 0.0411, 0.0886, 0.567]]}, "structure_after_r2scan": {"lattice_angstrom": [[11.347, 0.0, 0.0], [0.0, 11.347, 0.0], [0.0, 0.0, 31.811]], "sites_fractional": [["Al", 0.0141, 0.0632, 0.4652], ["Ga", 0.2392, 0.2307, 0.447], ["Al", 0.943, 0.4423, 0.4477], ["Ga", 0.2545, 0.7569, 0.4206], ["Al", 0.506, 0.0352, 0.4556], ["Ga", 0.7303, 0.2237, 0.4366], ["Al", 0.5456, 0.5082, 0.4489], ["Ga", 0.7586, 0.7529, 0.447], ["As", 0.1138, 0.366, 0.4055], ["As", 0.3798, 0.1286, 0.401], ["As", 0.106, 0.8888, 0.4058], ["As", 0.3882, 0.6091, 0.4034], ["As", 0.619, 0.3711, 0.3974], ["As", 0.8894, 0.1201, 0.4007], ["As", 0.6199, 0.8807, 0.4079], ["As", 0.8751, 0.6151, 0.4034], ["Al", 0.9998, 0.2492, 0.3557], ["Ga", 0.2523, 0.0028, 0.358], ["Al", 0.9968, 0.7448, 0.358], ["Ga", 0.2404, 0.4895, 0.3584], ["Al", 0.4942, 0.2475, 0.3545], ["Ga", 0.7499, 0.9958, 0.3595], ["Al", 0.5085, 0.755, 0.3582], ["Ga", 0.7505, 0.5005, 0.3559], ["As", 0.1246, 0.125, 0.3121], ["As", 0.3754, 0.375, 0.3121], ["As", 0.1246, 0.625, 0.3121], ["As", 0.3754, 0.875, 0.3121], ["As", 0.6246, 0.125, 0.3121], ["As", 0.8754, 0.375, 0.3121], ["As", 0.6246, 0.625, 0.3121], ["As", 0.8754, 0.875, 0.3121], ["Al", 0.0, 0.0, 0.2675], ["Ga", 0.25, 0.25, 0.2675], ["Al", 0.0, 0.5, 0.2675], ["Ga", 0.25, 0.75, 0.2675], ["Al", 0.5, 0.0, 0.2675], ["Ga", 0.75, 0.25, 0.2675], ["Al", 0.5, 0.5, 0.2675], ["Ga", 0.75, 0.75, 0.2675], ["As", 0.1246, 0.375, 0.2229], ["As", 0.3754, 0.125, 0.2229], ["As", 0.1246, 0.875, 0.2229], ["As", 0.3754, 0.625, 0.2229], ["As", 0.6246, 0.375, 0.2229], ["As", 0.8754, 0.125, 0.2229], ["As", 0.6246, 0.875, 0.2229], ["As", 0.8754, 0.625, 0.2229], ["Al", 0.0, 0.25, 0.1784], ["Ga", 0.25, 0.0, 0.1784], ["Al", 0.0, 0.75, 0.1784], ["Ga", 0.25, 0.5, 0.1784], ["Al", 0.5, 0.25, 0.1784], ["Ga", 0.75, 0.0, 0.1784], ["Al", 0.5, 0.75, 0.1784], ["Ga", 0.75, 0.5, 0.1784], ["As", 0.1246, 0.125, 0.1338], ["As", 0.3754, 0.375, 0.1338], ["As", 0.1246, 0.625, 0.1338], ["As", 0.3754, 0.875, 0.1338], ["As", 0.6246, 0.125, 0.1338], ["As", 0.8754, 0.375, 0.1338], ["As", 0.6246, 0.625, 0.1338], ["As", 0.8754, 0.875, 0.1338], ["Al", 0.9956, 0.006, 0.0898], ["Ga", 0.2487, 0.2577, 0.0885], ["Al", 0.9994, 0.4958, 0.0888], ["Ga", 0.258, 0.744, 0.0895], ["Al", 0.4989, 0.0037, 0.0891], ["Ga", 0.7471, 0.2567, 0.0852], ["Al", 0.4932, 0.5036, 0.0858], ["Ga", 0.7503, 0.7473, 0.0903], ["As", 0.1245, 0.3799, 0.042], ["As", 0.3821, 0.1378, 0.0432], ["As", 0.1251, 0.8716, 0.0507], ["As", 0.3661, 0.6247, 0.0379], ["As", 0.6207, 0.3883, 0.0386], ["As", 0.8801, 0.1294, 0.0402], ["As", 0.6197, 0.8697, 0.0483], ["As", 0.874, 0.6214, 0.0458], ["Al", 0.0416, 0.2217, 0.9971], ["Ga", 0.2272, 0.0213, 0.0141], ["Al", 0.9987, 0.7541, 0.0056], ["Ga", 0.1993, 0.5427, 0.9912], ["Al", 0.506, 0.2564, 0.9914], ["Ga", 0.7745, 0.962, 0.009], ["Al", 0.5069, 0.7491, 0.9971], ["Ga", 0.7288, 0.5391, 0.9954], ["Si", 0.8075, 0.4386, 0.7325], ["O", 0.4247, 0.3239, 0.7116], ["O", 0.0743, 0.5439, 0.5688], ["Si", 0.742, 0.0741, 0.5104], ["N", 0.6461, 0.1076, 0.4704], ["O", 0.2164, 0.369, 0.6494], ["O", 0.0329, 0.6791, 0.6575], ["Sc", 0.1994, 0.696, 0.6787], ["Si", 0.087, 0.3518, 0.6703], ["O", 0.1988, 0.2312, 0.9035], ["N", 0.3707, 0.4102, 0.5667], ["Si", 0.2698, 0.0482, 0.5129], ["O", 0.5375, 0.2952, 0.7812], ["Si", 0.9374, 0.5701, 0.6689], ["O", 0.7472, 0.935, 0.8557], ["Sc", 0.7682, 0.7684, 0.8401], ["O", 0.5564, 0.7476, 0.6296], ["Si", 0.6725, 0.7202, 0.9281], ["Sc", 0.4682, 0.8917, 0.6493], ["O", 0.7739, 0.5599, 0.5316], ["Si", 0.1313, 0.7506, 0.9251], ["Sc", 0.1174, 0.0606, 0.9092], ["O", 0.4809, 0.5275, 0.9301], ["Sc", 0.0389, 0.0583, 0.693], ["Si", 0.4321, 0.0849, 0.5859], ["Si", 0.3104, 0.3032, 0.5364], ["O", 0.7337, 0.491, 0.7772], ["Si", 0.0271, 0.0528, 0.7862], ["O", 0.1171, 0.0453, 0.8261], ["O", 0.5776, 0.4641, 0.5014], ["N", 0.4555, 0.9847, 0.7088], ["N", 0.6409, 0.6738, 0.9756], ["O", 0.5167, 0.0416, 0.9176], ["Sc", 0.7088, 0.7264, 0.6616], ["O", 0.7712, 0.2013, 0.6151], ["O", 0.6237, 0.7896, 0.8047], ["Si", 0.2387, 0.9672, 0.6508], ["N", 0.2176, 0.0434, 0.6955], ["Si", 0.7327, 0.4779, 0.8289], ["O", 0.7283, 0.9729, 0.9502], ["O", 0.2881, 0.9383, 0.7696], ["Sc", 0.9411, 0.8377, 0.6337], ["Si", 0.9655, 0.814, 0.7415], ["O", 0.7137, 0.1737, 0.9077], ["O", 0.0598, 0.1688, 0.7551], ["O", 0.2025, 0.9468, 0.542], ["O", 0.1294, 0.1019, 0.9774], ["Si", 0.0852, 0.9559, 0.5734], ["Si", 0.3384, 0.4825, 0.8151], ["O", 0.6615, 0.3795, 0.5769], ["Si", 0.4084, 0.2798, 0.7593], ["O", 0.6156, 0.1515, 0.9825], ["Sc", 0.6017, 0.9603, 0.8167], ["N", 0.015, 0.9524, 0.7476], ["Si", 0.9728, 0.3905, 0.8464], ["O", 0.1641, 0.342, 0.546], ["O", 0.0943, 0.3674, 0.7214], ["O", 0.288, 0.5935, 0.6373], ["Si", 0.7524, 0.8367, 0.7398], ["O", 0.5646, 0.7441, 0.8957], ["O", 0.0272, 0.3077, 0.9524], ["Si", 0.8638, 0.9009, 0.5274], ["Si", 0.6392, 0.0841, 0.9389], ["N", 0.8604, 0.3004, 0.7444], ["Si", 0.6641, 0.2373, 0.5827], ["O", 0.0707, 0.718, 0.7431], ["Sc", 0.9344, 0.6514, 0.5316], ["N", 0.9818, 0.4887, 0.4998], ["Si", 0.6435, 0.5887, 0.5137], ["Sc", 0.8271, 0.1027, 0.8588], ["Sc", 0.5978, 0.6389, 0.7768], ["N", 0.0909, 0.6661, 0.9688], ["O", 0.4546, 0.5633, 0.803], ["O", 0.9417, 0.3398, 0.5632], ["O", 0.799, 0.4763, 0.9448], ["O", 0.4452, 0.936, 0.8409], ["N", 0.1128, 0.9313, 0.6265], ["O", 0.901, 0.0249, 0.6437], ["O", 0.4313, 0.844, 0.9648], ["N", 0.0656, 0.4385, 0.885], ["O", 0.6402, 0.9443, 0.668], ["Sc", 0.3823, 0.1645, 0.904], ["O", 0.2833, 0.0102, 0.894], ["Sc", 0.6175, 0.8202, 0.5738], ["O", 0.5708, 0.6558, 0.5496], ["N", 0.9152, 0.5371, 0.7204], ["O", 0.2182, 0.5619, 0.8126], ["O", 0.453, 0.2029, 0.8491], ["O", 0.8956, 0.8599, 0.9876], ["O", 0.735, 0.2052, 0.5369], ["Sc", 0.0985, 0.5433, 0.7574], ["O", 0.6684, 0.6047, 0.8379], ["O", 0.6662, 0.1484, 0.8197], ["O", 0.3535, 0.1464, 0.7636], ["Sc", 0.9244, 0.5757, 0.9106], ["N", 0.2369, 0.4557, 0.9401], ["O", 0.9426, 0.0446, 0.9005], ["O", 0.8931, 0.0878, 0.801], ["O", 0.3448, 0.0366, 0.6248], ["N", 0.8384, 0.7748, 0.4984], ["O", 0.0039, 0.4508, 0.6487], ["O", 0.2411, 0.564, 0.718], ["O", 0.4947, 0.9477, 0.5823], ["Si", 0.3277, 0.0237, 0.7314], ["O", 0.0798, 0.8831, 0.9291], ["Sc", 0.7371, 0.0192, 0.6224], ["O", 0.8264, 0.3428, 0.4641], ["N", 0.3376, 0.1506, 0.5482], ["Si", 0.3805, 0.4267, 0.9235], ["Sc", 0.8016, 0.3815, 0.526], ["Si", 0.5725, 0.2578, 0.8295], ["Sc", 0.8867, 0.8954, 0.9258], ["Sc", 0.4119, 0.877, 0.9058], ["N", 0.6417, 0.3769, 0.8528], ["O", 0.3216, 0.37, 0.7843], ["Sc", 0.301, 0.0236, 0.821], ["N", 0.6424, 0.1634, 0.7078], ["O", 0.3858, 0.9923, 0.4878], ["N", 0.5484, 0.1672, 0.6019], ["N", 0.3591, 0.4599, 0.868], ["O", 0.6954, 0.4303, 0.7012], ["Si", 0.1331, 0.3511, 0.9212], ["O", 0.6575, 0.7302, 0.726], ["Sc", 0.5143, 0.5667, 0.8718], ["O", 0.8505, 0.7906, 0.7786], ["N", 0.9744, 0.8535, 0.5618], ["N", 0.4317, 0.2975, 0.9432], ["O", 0.3021, 0.838, 0.6626], ["Sc", 0.5161, 0.486, 0.5874], ["N", 0.8855, 0.0278, 0.4968], ["N", 0.7298, 0.9633, 0.5481], ["O", 0.0539, 0.6849, 0.8869], ["N", 0.807, 0.7288, 0.9065], ["N", 0.8606, 0.82, 0.7009], ["Sc", 0.5883, 0.3127, 0.678], ["O", 0.8234, 0.6085, 0.6414], ["O", 0.2644, 0.7339, 0.9059], ["Sc", 0.225, 0.4815, 0.5963], ["O", 0.6337, 0.6402, 0.465], ["Sc", 0.7524, 0.1556, 0.7585], ["O", 0.7674, 0.8324, 0.6135], ["Sc", 0.7712, 0.3433, 0.903], ["Si", 0.0047, 0.3038, 0.7578], ["Si", 0.5982, 0.0225, 0.7106], ["O", 0.4972, 0.4511, 0.6471], ["Sc", 0.3445, 0.4635, 0.6794], ["O", 0.0352, 0.2227, 0.6599], ["Sc", 0.9487, 0.1906, 0.6051], ["N", 0.0321, 0.3924, 0.7984], ["Si", 0.0452, 0.4237, 0.5415], ["N", 0.8586, 0.4895, 0.8559], ["N", 0.6857, 0.9673, 0.7517], ["Sc", 0.1962, 0.5682, 0.8767], ["N", 0.1645, 0.1078, 0.479], ["O", 0.9001, 0.2717, 0.864], ["O", 0.3249, 0.3173, 0.4858], ["O", 0.036, 0.0898, 0.5689]]}, "definitions": "The barrier for holes is the channel's valence edge less the insulator's, and that for electrons is the insulator's conduction edge less the channel's. By our own rule, the glass's valence edge passes over one filled level for every 20 anions, which in oxides usually puts it 0.2 to 0.7 eV under the highest, and with nitrogen can put it further. Its conduction edge passes over up to as many empty levels that are spread over fewer than ten atoms.", "run_times": ["r²SCAN and HSE06 on the channel's crystal in our DFT code (8 atoms): 41 s on 16 vCPUs (AMD EPYC).", "melt, quench and vibrations of the glass with PET-MAD, 6 runs (116 atoms): 2,148 to 4,333 s each on 4 vCPUs (AMD EPYC).", "r²SCAN relaxation of the glass in our DFT code, 6 runs (116 atoms): 137 to 401 s each on 16 vCPUs (AMD EPYC, Intel Xeon).", "levels of the glass in our DFT code, once with HSE06 and twice with dielectric-dependent PBE0, 6 runs (116 atoms): 233 to 393 s each on 16 vCPUs (AMD EPYC, Intel Xeon).", "melt and quench of the insulator on the channel with PET-MAD, 10 runs (245 atoms): 622 to 1,292 s each on 16 vCPUs (AMD EPYC, Intel Xeon).", "r²SCAN relaxation of the stack in our DFT code, 10 runs (245 atoms): 180 to 632 s each on 16 vCPUs (AMD EPYC, Intel Xeon)."]}